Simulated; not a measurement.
{"series": "The Hf adatom on HfSi2 (C49)", "what_changes": "the face", "about": "These values are gathered from the members' own records, and the series may have further members that aren't given here. A pair of members is compared in the methods that have both. The methods disagree on it if two put it in opposite orders, each by more than any stated margin, and it's otherwise too close to tell if one is within that margin. Signs are counted likewise. A percentage is null where the mean size is within the margin. Agreement between methods doesn't show that they're right.", "quantities": [{"quantity": "its migration barrier in the easiest direction, in eV", "methods_and_checks": ["Plane-wave DFT, on the structures of each member's meta-GGA, which began from a learned potential's search. PBEsol and RPBE are single points. A migration barrier is the highest saddle of the lowest route found on which the defect advances without end, over the lowest form that has the same atoms, which needn't lie on that route. The faces are bare and relaxed, and are ideal cuts unless a note says otherwise. A plane's energy here is the mean of an ideal cut's two sides, so a single face of another plane can be lower. This method missed its lab check. The main method differed from 11 measured barriers of a metal's own adatom, on faces of Al, Cu, Ir, Rh and W, by 22% on average (9 too high), and gave no value for 1 more. Our limit for passing is 20%. Vacancies, formation energies and compounds' faces are unchecked."], "members": [{"member": "(001)", "note": "Its cell has 90 sites. In r²SCAN the Hf adatom on (001) rests at 0 K as Hf on Si's site and Si adatom, which is 0.08 eV lower, and its barrier counts from there. From the route's own lowest form its barrier is 0.95 eV in r²SCAN. The potential's search left paths untried or unsettled that might be lower. The search found other magnetic states, lower by up to 0.17 eV in r²SCAN. Their energies are used, but their structures weren't relaxed again. r²SCAN tends to overstate metals' magnetism. In r²SCAN the Si adatom on (001) forms for under 0.15 eV, so in equilibrium this face wouldn't stay as it was cut.", "r²SCAN": 1.19, "PBEsol": 1.23, "RPBE": 1.01}, {"member": "(021)", "note": "Its cell has 90 sites. We chose this cut among ideal ones. In r²SCAN the Si adatom on (021) forms for under 0.15 eV, so in equilibrium this face wouldn't stay as it was cut.", "r²SCAN": 1.46, "PBEsol": 1.5, "RPBE": 1.34}, {"member": "(021), in a rearranged cut"}]}, {"quantity": "its activation energy in the easiest direction, with its effective formation from the bulk at the exact composition, in eV", "methods_and_checks": ["Plane-wave DFT, on the structures of each member's meta-GGA, which began from a learned potential's search. PBEsol and RPBE are single points. A migration barrier is the highest saddle of the lowest route found on which the defect advances without end, over the lowest form that has the same atoms, which needn't lie on that route. The faces are bare and relaxed, and are ideal cuts unless a note says otherwise. A plane's energy here is the mean of an ideal cut's two sides, so a single face of another plane can be lower. This method missed its lab check. The main method differed from 11 measured barriers of a metal's own adatom, on faces of Al, Cu, Ir, Rh and W, by 22% on average (9 too high), and gave no value for 1 more. Our limit for passing is 20%. Vacancies, formation energies and compounds' faces are unchecked."], "members": [{"member": "(001)", "note": "Its cell has 90 sites. In r²SCAN the Hf adatom on (001) rests at 0 K as Hf on Si's site and Si adatom, which is 0.08 eV lower, and its barrier counts from there. From the route's own lowest form its barrier is 0.95 eV in r²SCAN. The potential's search left paths untried or unsettled that might be lower. The search found other magnetic states, lower by up to 0.17 eV in r²SCAN. Their energies are used, but their structures weren't relaxed again. r²SCAN tends to overstate metals' magnetism. In r²SCAN the Si adatom on (001) forms for under 0.15 eV, so in equilibrium this face wouldn't stay as it was cut.", "r²SCAN": 3.44, "PBEsol": 3.41, "RPBE": 3.08}, {"member": "(021)", "note": "Its cell has 90 sites. We chose this cut among ideal ones. In r²SCAN the Si adatom on (021) forms for under 0.15 eV, so in equilibrium this face wouldn't stay as it was cut.", "r²SCAN": 3.52, "PBEsol": 3.39, "RPBE": 3.18}, {"member": "(021), in a rearranged cut"}]}]}